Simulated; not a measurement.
{"formula": "KAgTe", "space_group": "P6_3/mmc", "property": "refractive index and optical absorption", "method": {"name": "r²SCAN+rVV10 by independent particles, moved to HSE06's gap, without excitons, local fields, phonons or spin–orbit coupling", "program": "dft", "known_error": "In our tests on 54 crystals with direct gaps over 1.2 eV, it missed the refractive index measured below the gap by 3% on average, while Abbe numbers were about a quarter too high, and absorption near the edge was often only half the measured."}, "notes": ["If p, d or f levels of Te form a band edge, spin–orbit coupling mixes them, which can shrink the spread between polarisations.", "The onsets share the error of HSE06's gap. In our tests on 80 compounds of Cu or Ag, HSE06 missed the measured gap by 0.35 eV on average, and was usually too narrow.", "The remaining notes are on the crystal's structure and ground state.", "r²SCAN+rVV10 puts Cu's and Ag's filled d levels too high, so such a compound's gap is typically 0.6 to 1.1 eV too narrow, and can close.", "With spin–orbit coupling a gap in r²SCAN+rVV10 is usually too narrow, so it needn't be nearer the real one than the gap without."], "caution": "Some of these results are doubtful; see the notes after them.", "values": {"refractive_index_at_long_wavelengths": 2.53, "electronic_permittivity": 6.43, "refractive_index_at_589_nm": 2.95, "refractive_index_at_589_nm_by_polarisation": {"across c": 3.25, "along c": 2.26}, "birefringence_at_long_wavelengths": 0.576, "birefringence_at_589_nm": 0.986, "abbe_number": null, "onset_of_direct_absorption_at_1_per_μm_eV": 1.44, "onset_above_band_gap_eV": 0.02, "onset_of_direct_absorption_at_10_per_μm_eV": 2.13, "direct_absorption_at_589_nm_per_μm": 8.8, "efficiency_of_an_ideal_solar_cell_0.5_μm_thick_by_direct_absorption_percent": 31.9}, "structure": {"cell": {"a": 4.777, "c": 9.314}, "sites": [["K", "2a", 0, 0, 0], ["Ag", "2c", "1/3", "2/3", 0.25], ["Te", "2d", "1/3", "2/3", 0.75]], "relaxed_in": "r²SCAN+rVV10", "starting_structure": "a calculated one, made by putting other elements into a structure from the Materials Project or the Crystallography Open Database and relaxing it with the learned potential PET-OMat"}, "ground_state": {"method": "r²SCAN+rVV10", "program": "dft", "energy_above_hull_meV_per_atom": 0, "magnetic_order": "none"}, "notes_on_the_results": {"notes": ["Every transition is moved up by 0.45 eV, which makes the least direct gap 1.42 eV, as in HSE06. That is also its band gap.", "The transition across r²SCAN+rVV10's least direct gap, at Γ, is allowed: its Kane energy 2|p|²/m is 6.95 eV, as a mean over polarisations (10 across c and 0.00 along c). That is summed over the 2 transitions within about 0.03 eV of the lowest.", "Some polarisation reaches 1 per μm at 1.43 eV, and at 3.01 eV all of them do, a spread of 1.58 eV. By axis, it is first reached at 1.43 eV across c and 3.01 eV along c.", "Up to 8 eV, the mean ε₂, smoothed by 0.1 eV, has peaks of 3.2 at 2.3 eV and 13 at 4.3 eV.", "Light of 589 nm lies above the direct gap, so the index there is the real part of a complex one, which we haven't tested and which can change fast with the wavelength. The mean index doesn't rise from 656 nm to 486, where it is 2.84 and 2.62, so it has no Abbe number.", "Sunlight (AM1.5G) offers 32.0 mA/cm² above the band gap of 1.42 eV, of which a film 500 nm thick on a mirror, with no reflection at its front, absorbs 30.8. With only the radiative loss of a perfect absorber with that gap, a film's efficiency would be 31.9%.", "Spin–orbit coupling, which is left out, narrows the least direct gap by 0.20 eV, and may move the onsets by as much. The absorption at 589 nm could then be much stronger."]}, "run_times": {"this_property": ["HSE06 single point with band energies (6 atoms, 108 k-points, bands at 1 k-point): 13 s on 16 vCPUs (AMD EPYC).", "HSE06 single point (6 atoms, 108 k-points): 10 s on 16 vCPUs (AMD EPYC).", "r²SCAN+rVV10 single point with independent-particle optics (6 atoms, 256 k-points, 77 bands, k·p interpolation between the k-points): 34 s on 4 vCPUs (Intel Xeon).", "r²SCAN+rVV10 single point with independent-particle optics (6 atoms, 256 k-points, 1 k-point for the optics, 11 empty bands): 16 s on 4 vCPUs (Intel Xeon).", "Together these used 9.5 vCPU-minutes."]}}